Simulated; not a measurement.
{"formula": "Mn(OH)Br", "space_group": "C2/m", "property": "altermagnetism and spin splitting", "method": {"name": "r²SCAN+U+rVV10 (U = 1.7 eV on Mn)", "program": "dft", "known_error": "Its classing of a given order agreed with a second analysis for all 137 antiferromagnets in our tests, so it is as sure as the calculated order and structure."}, "notes": ["These values belong to the calculated collinear order, which may well not be the real one, and another order would have others.", "In the calculated order, spins are opposed in half of the Mn–Mn pairs at 3.25 Å and in all at 3.61 Å. The real crystal's pattern can be another.", "The remaining notes are on the crystal's structure and ground state.", "In our tests on oxides of divalent Mn or Ni, the gap in r²SCAN with a U was mostly too narrow, by up to 1.8 eV.", "r²SCAN+U+rVV10 can choose the wrong magnetic order, or give one to a crystal that really has none."], "values": {"is_altermagnet": false, "largest_spin_moment_within_a_sphere_μB": 4.21}, "structure": {"cell": {"a": 11.917, "b": 3.613, "c": 6.136, "beta": 110.28}, "sites": [["Mn", "4i", 0.2371, 0, 0.2727], ["O", "4i", 0.3355, 0, 0.643], ["H", "4i", 0.4219, 0, 0.6913], ["Br", "4i", 0.1057, 0, 0.8178]], "relaxed_in": "r²SCAN+U+rVV10 (U = 1.7 eV on Mn)", "starting_structure": "a calculated one, made by putting other elements into a structure from the Materials Project or the Crystallography Open Database and relaxing it with the learned potential PET-OMat"}, "ground_state": {"method": "r²SCAN+U+rVV10", "program": "dft", "energy_above_hull_meV_per_atom": 0, "magnetic_order": "antiferromagnetic"}, "notes_on_the_results": {"notes": ["It isn't an altermagnet, since a translation takes one spin's atoms to the other's, which makes the two spins' bands the same at every k-point. None of the orders that were searched is one."]}}